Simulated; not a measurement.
{"film": "amorphous In–Ga–Zn oxide (In:Ga:Zn = 4:1:1)", "defect": "one H in an oxygen vacancy", "method": "Plane-wave PAW DFT in VASP 6.6.1, with the potentials In_d, Ga_d_GW, Zn, O and H, at 450 eV, in a periodic amorphous cell of about 72 metal atoms, made self-consistent at the one k-point (¼, ¼, ¼). Each run begins with a rough one in PBEsol, which in a charged cell gives a BRMIX warning, as it starts from neutral atoms. Every run is a single point at a structure that r²SCAN relaxed in our DFT code, in a cell that a learned potential had quenched. A defect's structure is a minimum from a search about one site. It needn't be the lowest there, nor its charge the stable one. The cell has one defect for about 100 O, and a uniform background cancels any charge. Its O are matched to the perfect film's by the least movement, which also names any vacant site, and a distance from the defect is from the nearest of that site and its H. r²SCAN and LAK are meta-GGAs, and HSE06 is a screened hybrid. A shift is a core electron's binding energy, as XPS sees it, less its element's mean in the perfect cell. An initial-state shift has no hole, and is that of the depth of r²SCAN's 1s level, for the metals too. A shift with the hole comes from the cost in total energy of taking an electron from one atom's O 1s, In 3d, Ga 2p or Zn 2p shell and out of the cell, while the valence electrons relax, without spin, and the atoms and the other core electrons are held. That cost less the 1s level's depth is set against its mean over eight O, or two atoms of that metal, drawn at random from the perfect cell, and the difference is added to the initial-state shift. A defect's cell is aligned with the perfect one on the levels of the half of the atoms that lie furthest from the defect. The atoms described are any hydroxyl's O, the nearest metal to any H on metal and, where electrons are trapped, the nearby metal or pair of metals whose spheres gain most s electrons in r²SCAN. Beside an H, those must also match the metals that hold the electrons in our DFT code. If that leaves no O or no metal, the most changed one is added, which is that within 4 Å whose 1s level the defect moves most, up or down. In, Ga and Zn count as bonded to O within 2.65, 2.35 and 2.5 Å, and to H within 2.45, 2.2 and 2.25, and H to O within 1.3.", "film's_making": "The film is modelled by 7 cubic, periodic and stoichiometric cells of 174 atoms, with no surface and no hydrogen of their own. A learned potential cooled each from a melt, at 10 K/ps from 1,900 to 700 K, at no pressure. 1 more of this film's cells was dropped for beginning to crystallise. r²SCAN relaxed the cells to zero pressure, though a cube keeps a shear stress of about 1 GPa, and aged them: it put a vacancy (neutral, and +2) or a proton at each O, or a hydride beside each metal atom, relaxed, undid that and relaxed again, and kept any form that was over 0.04 eV lower with no O–O or metal–metal bond. A wider search can still find lower ones. A sputtered or ALD film isn't made so, and its structure may differ.", "known_errors": "An initial-state shift can have the wrong sign beside a defect: in our first 450 or so defects, r²SCAN's hole added 0.4 to 1.0 eV at a hydroxyl, and took 0.3 to 1.0 eV from a metal with trapped electrons, 0.2 ± 0.1 from a hydride's metal and 0.1 ± 0.2 from an O beside a vacancy. Beside a charged defect that was alone, with no free carriers, the shifts would be roughly 0.2 eV higher for each positive charge and lower for each negative one, which can be 100% of them, and that isn't added. The few drawn atoms leave the zero of the shifts with a hole unsure by about 0.04 eV, or 8% of a shift of 0.5 eV. In five defects' cells, a cutoff of 600 eV or four k-points moved r²SCAN's shifts by at most 0.01 eV, or 2% of their mean size. Between gases, such shifts were within about 5% of those of PySCF with all electrons, though each metal had only two or three gases. No larger cell was tried, and no second code has repeated a film.", "lab_check": "Against hydroxyls' measured O 1s shifts in eight crystalline hydroxides and oxyhydroxides, r²SCAN's were 14% (0.16 eV) off on average, mostly too small, which passes our bar of 25%. LAK's and HSE06's were 12% off. In amorphous InGaZnO₄, ZnGa₂O₄ and ZnAl₂O₄, seven separations of O 1s from a metal's line, less the same in that metal's own oxide, were 92% (0.23 eV) off in r²SCAN, which misses that bar, though the sources themselves scatter by 0.1 to 0.3 eV. The shifts of metal–metal bonds in GaSe and InSe had the right sign and were 33% too small, but are too few for a test. No shift at a vacancy or a hydride was checked.", "series": "XPS shifts: single H atoms in oxygen vacancies in amorphous In–Ga–Zn oxide (In:Ga:Zn = 4:1:1)", "cell": {"name": "cell 4, site 168", "atoms_with_no_defect": "In48 Ga12 Zn12 O102", "side_Å": 13.05, "film's_density_g/cm³": 6.37}, "charge": "+1", "hydrogen_is": "H on metal", "metals_about_the_vacant_site_in_the_perfect_film": "In2GaZn", "atoms_within_4_Å_of_the_defect_or_described_below,_by_their_numbers_in_this_cell,_xyz_in_Å": "the vacant site: 0.16 -0.34 0.00; H 173: 0.00 0.00 0.00; In 0: 0.11 1.69 0.63; Ga 50: 1.79 -1.68 -0.36; O 168: 0.75 -2.19 1.01; In 38: -1.26 -1.85 0.75; Zn 70: -0.54 -0.46 -2.34; O 120: -1.08 -2.18 -1.60; O 72: 2.93 -0.15 -0.23; O 126: -1.39 2.31 -0.75; O 96: 1.50 -1.62 -2.17; O 139: -2.92 -0.84 0.01; O 146: 1.29 1.34 2.44; O 136: 0.38 1.08 -2.89; O 163: -1.34 -0.89 2.80; O 171: 1.52 2.83 -0.66; Zn 60: 2.94 0.61 1.71; In 42: -3.14 1.22 -0.91; In 2: 1.00 -0.71 3.50; O 121: -2.56 0.05 -2.63; In 21: 3.03 1.62 -1.42; O 92: -0.54 3.37 1.68; O 85: 2.86 -1.12 2.56; In 40: -0.09 3.06 -2.31; O 80: 3.17 -2.90 0.13", "atoms": [{"line": "O 1s of atom 80", "is": "the most changed O within 4 Å", "neighbours_(and_how_many_O_each_metal_has)": "Ga at 1.90 Å (4 O), In at 2.15 Å (5 O), In at 2.26 Å (5 O), In at 2.30 Å (6 O)", "from_the_defect_Å": 3.95, "in_the_perfect_film": "Ga at 2.00 Å (6 O), In at 2.12 Å (6 O), In at 2.15 Å (5 O), In at 2.42 Å (6 O)", "moved_from_there_Å": 0.12, "initial-state_shift_in_r²SCAN_eV": 0.7, "of_which_the_change_from_the_perfect_film_eV": 0.74, "shift_with_the_hole_eV": {"r²SCAN": 0.67, "LAK": 0.69, "HSE06": 0.72}}, {"line": "In 3d of atom 0", "is": "the nearest metal to an H on metal", "neighbours": "O at 2.08, 2.13, 2.19 and 2.22 Å; H at 1.80 Å; nearest metal Zn at 3.04 Å", "from_the_defect_Å": 1.8, "in_the_perfect_film": "O at 2.10, 2.11, 2.11, 2.15 and 2.22 Å; nearest metal Zn at 3.03 Å", "moved_from_there_Å": 0.05, "initial-state_shift_in_r²SCAN_eV": 0.46, "of_which_the_change_from_the_perfect_film_eV": 0.23, "shift_with_the_hole_eV": {"r²SCAN": 0.27, "LAK": 0.28, "HSE06": 0.27}}], "other_atoms_within_4_Å": {"columns": "the atom (and its neighbours), its distance from the defect in Å, its initial-state shift in r²SCAN, and the change in that from the perfect film, in eV", "rows": ["Ga 50 (4 O, was 6 O) 2.14 0.50 0.64", "O 168 (In2Ga, was In3Ga) 2.18 0.22 0.69", "In 38 (5 O and 1 H, was 6 O) 2.20 0.09 0.26", "Zn 70 (5 O) 2.44 0.31 0.43", "O 120 (In3Zn) 2.74 -0.07 0.33", "O 72 (In2GaZn) 2.78 1.12 0.60", "O 126 (In3Zn) 2.80 -0.13 -0.01", "O 96 (In2GaZn) 2.85 0.75 0.64", "O 139 (In4) 3.04 0.03 0.34", "O 146 (In2Zn2) 3.06 0.58 0.09", "O 136 (InGaZn, was In2GaZn) 3.11 -0.10 0.11", "O 163 (In3Zn) 3.22 0.30 -0.13", "O 171 (In3Zn) 3.28 0.65 0.05", "Zn 60 (4 O) 3.39 0.20 -0.15", "In 42 (5 O) 3.49 0.13 0.09", "In 2 (6 O) 3.61 0.45 0.30", "O 121 (In3Zn) 3.67 0.07 0.25", "In 21 (4 O) 3.72 0.50 0.12", "O 92 (InGaZn2) 3.80 -0.05 0.07", "O 85 (In2Zn2, was In2GaZn) 3.80 -0.12 -0.06", "In 40 (6 O) 3.83 -0.10 0.05"]}, "initial-state_shifts_in_r²SCAN_of_the_cell's_101_O": {"mean_change_from_the_perfect_film_of_the_14_within_4_Å_eV": 0.27, "greatest_eV": {"here": 1.12, "at_the_same_sites_in_the_perfect_film": 0.64}, "number_over_+0.8_eV": {"here": 2, "at_the_same_sites_in_the_perfect_film": 0}}, "rough_addition_to_the_shifts_beside_the_defect_if_it_were_alone,_with_no_background_or_free_carriers,_as_a_point_charge_in_the_film's_calculated_static_permittivity_eV": 0.18, "mean_seconds_for_one_hole_on_16_vCPUs,_with_the_last_two_starting_from_r²SCAN's_orbitals": {"the start in PBEsol": 208, "r²SCAN": 343, "LAK": 435, "HSE06": 2562}, "run_times": ["r²SCAN ground state, with core levels and field gradients, in VASP, 2 runs (174 atoms): 749 to 1,207 s each on 16 vCPUs (AMD EPYC).", "single points with a core hole in r²SCAN, then LAK, then HSE06, in VASP, 2 runs (174 atoms): 2,530 to 4,571 s each on 16 vCPUs (AMD EPYC, Intel Xeon).", "LAK ground state, with core levels and field gradients, in VASP (174 atoms): 631 s on 16 vCPUs (Intel Xeon).", "HSE06 ground state, with core levels and field gradients, in VASP (174 atoms): 3,074 s on 16 vCPUs (AMD EPYC)."]}